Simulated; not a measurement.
{"formula": "YSb", "space_group": "Fm-3m", "property": "the elastic constants, and the bulk, shear and Young's moduli, in a hybrid", "method": {"name": "small strains in a hybrid, starting from the crystal as relaxed in r²SCANh", "program": "dft", "run_in": "r²SCANh", "as_run": ["The DFT code strained the relaxed crystal in r²SCANh. Its stresses are corrected for a coarse k-mesh by runs of r²SCAN. r²SCAN has next to no gap there, so that correction is rough. With unscreened exchange a metal's shear constants may be further off."], "in_general": "The crystal is strained slightly along each independent direction, in the hybrid that relaxed it and its own magnetic order. Each cell's atoms are relaxed on a coarse k-mesh, and r²SCAN's change of stress on a fine one corrects for that, except in a magnetic or correlated insulator, or where a strain nearly closes r²SCAN's gap. The moduli are Hill's means at 0 K. The DFT code relaxes the crystal and each strained cell's atoms, and gives the stresses. Our own scripts combine them and fit the constants."}, "caution": "Some of these results are doubtful; see the notes after them.", "structure": {"cell": {"a": 6.209}, "sites": [["Y", "4a", 0, 0, 0], ["Sb", "4b", 0.5, 0.5, 0.5]], "relaxed_in": "r²SCANh", "starting_structure": "a measured one from the Crystallography Open Database"}, "values": {"bulk_modulus_in_GPa": 65, "shear_modulus_in_GPa": 42, "Young's_modulus_in_GPa": 103}, "notes_on_the_results": {"notes": ["The DFT code strained the relaxed crystal in r²SCANh. Its stresses are corrected for a coarse k-mesh by runs of r²SCAN. r²SCAN has next to no gap there, so that correction is rough. With unscreened exchange a metal's shear constants may be further off.", "Elastic constants in GPa (atoms relaxed under strains of about 2%): C₁₁ = 154, C₁₂ = 20.0, C₄₄ = 30.4.", "A polycrystal, by Hill's mean: bulk modulus 64.5 GPa, shear modulus 41.9 GPa, Young's modulus 103 GPa, Poisson's ratio 0.23.", "With 1,000 k-points on the coarse mesh in place of 729, the bulk and shear moduli are 64.5 and 41.8 GPa, and single strains' stiffnesses move by up to 1%.", "Held at the hybrid's lattice and not its own, and with its atoms relaxed, r²SCAN gives a bulk modulus of 64.0 GPa and a shear modulus of 40.4 GPa."], "on_the_method": {"caveats": ["With 1,000 k-points on the coarse mesh in place of 729, the bulk and shear moduli are 64.5 and 41.8 GPa, and single strains' stiffnesses move by up to 1%."]}}, "run_times": {"this_calculation": ["r²SCAN relaxation in a fixed cell for the elastic constants (2 atoms, 19×19×19 k-mesh, 1 step): 6 s on 4 vCPUs (AMD EPYC).", "r²SCAN relaxation in a fixed cell for the elastic constants, 2 runs (2 atoms, 19×19×19 k-mesh, 1 step): 7 s each on 16 vCPUs (AMD EPYC).", "r²SCANh relaxation in a fixed cell for the elastic constants, 2 runs (2 atoms, 9×9×9 k-mesh, 1 step): 43 to 51 s each on 16 vCPUs (AMD EPYC).", "r²SCAN single point for the elastic constants, 6 runs (2 atoms): from 2 s (9×9×9 k-mesh) to 31 s (19×19×19 k-mesh) on 4 vCPUs, summing to 55 s.", "r²SCANh single point for the elastic constants, 2 runs (2 atoms, 10×10×10 k-mesh): 31 s to 1.7 min each on 16 vCPUs.", "Together these used 69 vCPU-minutes."]}}